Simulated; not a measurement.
{"formula": "Y6Se5S", "space_group": "C2/m", "property": "optical response and colour of a metal", "method": {"name": "r²SCAN", "program": "dft", "known_error": "In our tests on 21 metals, its reflectance near 633 nm missed the measured one by 4 percentage points in the median, but by 19 to 28 in copper, TiN and AuAl₂, and in an earlier test by 38 in VN."}, "notes": ["The spectrum is that of independent particles, without local fields or spin–orbit coupling. The free electrons' damping isn't calculated, but taken as 0.1 eV. The transitions between bands are smeared by 0.1 eV, and their lifetimes, which would smooth peaks and dips, are left out.", "A reflectance is a flat surface's at normal incidence, and the colour is that of its mirror reflection in daylight. They and ε are means over polarisations. The film is free-standing and has that mean ε, and the sunlight is AM1.5G. The sphere is far smaller than the wavelength, and a value for a range is a mean over photon energy.", "The lowest plasmon is taken as the first energy at which ε₁ rises through zero with an ε₂ under 2, or under 5 if that zero is sharp. The strongest peak of energy loss can lie far higher. Over 8 eV ε₁ often grazes zero, so the plasmon can be many eV wide, and another zero could have counted. Its energy hasn't been tested against measurement."], "values": {"unscreened_plasma_energy_of_free_electrons_eV": 2.49, "least_unscreened_plasma_energy_over_polarisations_eV": 2.19, "polarisation_of_plasmon_and_onset": "in the direction in which the crystal conducts best", "lowest_plasmon_eV": 17.1, "interband_onset_eV": null, "reflectance_percent": {"450 nm": 25, "550 nm": 54, "633 nm": 66, "650 nm": 68}, "permittivity_at_633_nm": {"ε1": -6.6, "ε2": 5.3}, "interband_ε2": {"0.5 eV": 62, "0.75 eV": 68, "1 eV": 49, "1.25 eV": 23, "1.5 eV": 12, "2 eV": 4.9, "3 eV": 2.0, "5 eV": 6.3}, "plasmonic_quality_−ε1/ε2_at_633_nm": 1.3, "colour_CIELAB": {"L*": 79, "a*": 0, "b*": 34, "C*": 34}, "sunlight_absorbed_by_an_opaque_piece_percent": 39, "daylight_through_a_10_nm_film_percent": 64, "width_of_hyperbolic_range_eV": 0.0, "absorption_of_a_small_sphere_in_water_um2_per_um3": {"400 to 700 nm": 45, "700 to 1350 nm": 5.7}, "mean_interband_ε2_from_800_to_2500_nm": 45}, "structure": {"cell": {"a": 7.024, "b": 12.164, "c": 7.016, "beta": 109.31}, "sites": [["Y", "4i", 0.2695, 0, 0.7356], ["Y", "8j", 0.2314, 0.3451, 0.7322], ["Se", "2a", 0, 0, 0], ["Se", "4g", 0, 0.3271, 0], ["Se", "4h", 0, 0.1656, 0.5], ["S", "2d", 0, 0.5, 0.5]], "relaxed_in": "r²SCAN", "starting_structure": "a calculated one from the Alexandria database"}, "ground_state": {"method": "r²SCAN", "program": "dft", "energy_above_hull_meV_per_atom": 0, "magnetic_order": "none"}, "notes_on_the_results": {"notes": ["The free electrons' plasma energy is 2.49 eV (2.9 at 9° from a, 2.4 along b and 2.2 nearly perpendicular to the ab plane). The plasmon is given for light polarised in the direction in which the crystal conducts best. That polarisation's ε₁ first rises through zero at 0.34 eV, but with an ε₂ of 54 that is too damped to count as a plasmon. The lowest zero that is sharp, or has little loss, is the plasmon at 17.10 eV.", "Up to 8 eV, the mean ε₂ of the transitions between bands has a local peak of 78 at 0.6 eV. For light polarised in the direction in which the crystal conducts best, the ε₂ of the transitions between bands is already over 1 at 0.3 eV, the lowest energy that is looked at, so no onset is given. A clear window, in which it stays under 1 just above the plasmon, is looked for only where the plasmon lies under 5 eV.", "At 633 nm, depending on the polarisation, the reflectance runs from 64 to 68%, a contrast of 4 points.", "Between 0.5 and 5 eV, a small sphere of it in water absorbs with its most prominent peak at 2.38 eV, where its cross-section for each volume is 70 μm² per μm³ and ε is −2.6 + 3.1i for the polarisation that absorbs most. The sphere's plasmon needs ε₁ near −3.5 and a small ε₂.", "From 0.63 eV to 0.93 eV, ε₁ is negative for one polarisation and positive for another, and that is the widest of several such stretches. But to count as hyperbolic it has to be larger in size than ε₂ in both, and no such range is 0.05 eV wide. Within that stretch it comes nearest at 0.80 eV, where ε is −20 + 60i at 25° from a and 25 + 68i at 45° from c."]}, "run_times": {"this_property": ["r²SCAN single point with independent-particle optics (12 atoms, 6×6×6 k-mesh, 186 bands, k·p interpolation between the k-points): 83 s on 16 vCPUs (AMD EPYC)."]}}